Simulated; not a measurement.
{"formula": "Ti3CuC", "space_group": "Pm-3m", "property": "plasma frequency and Fermi velocity", "method": {"name": "r²SCAN", "program": "The DFT code and BoltzTraP2 26.3.1", "known_error": "In our tests on 28 metals, its plasma frequencies missed the measured ones by 13% in the median and were mostly too high, most of all in the magnets Fe and FeSn, at 1.7 and 2.6 times the measured."}, "notes": ["BoltzTraP2 interpolated the bands from 110 irreducible k-points. The sums over the Fermi surface are at 300 K, without spin–orbit coupling. The plasma frequency is Drude's, unscreened. All electrons are taken to have one mean free path λ, which isn't calculated. Correlations that make electrons heavier are left out."], "structure": {"cell": {"a": 4.122}, "sites": [["Ti", "3c", 0, 0.5, 0.5], ["Cu", "1a", 0, 0, 0], ["C", "1b", 0.5, 0.5, 0.5]], "relaxed_in": "r²SCAN", "starting_structure": "a calculated one from the Alexandria database"}, "values": {"plasma_frequency_eV": 2.87, "rms_fermi_velocity_1e5_m_per_s": 3.18, "resistivity_times_mean_free_path_1e-16_ohm_m2": 20.0}, "ground_state": {"method": "r²SCAN", "program": "dft", "energy_above_hull_meV_per_atom": 86, "magnetic_order": "none"}, "notes_on_the_results": {"notes": ["On their own k-mesh, these sums have 0.44 states per eV and atom at the Fermi level."]}, "run_times": {"this_property": ["r²SCAN single point with band energies, 3 runs (5 atoms, 686 k-points): from 8 s (bands at 56 k-points) to 12 s (bands at 320 k-points) on 4 vCPUs (Intel Xeon), summing to 30 s.", "BoltzTraP2, band interpolation and Boltzmann transport, 2 runs (5 atoms, 5 bands): 4 s (56 irreducible k-points) and 4 s (110 irreducible k-points) on 4 vCPUs (AMD EPYC).", "Together these used 2.5 vCPU-minutes."]}}